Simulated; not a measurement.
{"formula": "BaIn2P2", "space_group": "P2_1/m", "property": "electric field gradients and quadrupole couplings", "method": {"name": "r²SCAN+rVV10", "program": "dft", "known_error": "In our tests on 74 crystals, 83 quadrupole couplings of various elements lay typically 10% from the measured ones, and within 25% four times in five, though small ones can be far off."}, "notes": ["The gradients are for atoms at rest. Vzz is the tensor's principal value of largest size. A coupling is the size of eQVzz/h, for the isotope's tabulated quadrupole moment Q (Stone, IAEA, INDC(NDS)-0833, 2021). A site's number counts its element's sites in the structure's order.", "Spin–orbit coupling is left out, which can move the gradients at and beside In. In our tests it moved some heavy elements' by next to nothing, and Bi's in Bi₂Se₃ by over half."], "caution": "Some of these results are doubtful; see the notes after them.", "values": {"sites": {"Ba1": {"Vzz_1e21_V_per_m2": -6.82, "asymmetry": 0.51, "isotope": "137Ba", "quadrupole_coupling_size_MHz": 38.9, "highest_NQR_line_MHz": 20.3}, "Ba2": {"Vzz_1e21_V_per_m2": -4.43, "asymmetry": 0.78, "isotope": "137Ba", "quadrupole_coupling_size_MHz": 25.3, "highest_NQR_line_MHz": 13.9}, "In1": {"Vzz_1e21_V_per_m2": -10.6, "asymmetry": 0.03, "Vzz_axis": "towards a neighbouring In", "isotope": "115In", "quadrupole_coupling_size_MHz": 198, "highest_NQR_line_MHz": 33.0}, "In2": {"Vzz_1e21_V_per_m2": 3.93, "asymmetry": 0.99, "isotope": "115In", "quadrupole_coupling_size_MHz": 73.3, "highest_NQR_line_MHz": 11.2}, "In3": {"Vzz_1e21_V_per_m2": -10.8, "asymmetry": 0.4, "Vzz_axis": "towards a neighbouring In", "isotope": "115In", "quadrupole_coupling_size_MHz": 201, "highest_NQR_line_MHz": 33.1}, "In4": {"Vzz_1e21_V_per_m2": -10.2, "asymmetry": 0.09, "Vzz_axis": "towards a neighbouring In", "isotope": "115In", "quadrupole_coupling_size_MHz": 190, "highest_NQR_line_MHz": 31.7}, "P1": {"Vzz_1e21_V_per_m2": 2.09, "asymmetry": 0.85}, "P2": {"Vzz_1e21_V_per_m2": -3.05, "asymmetry": 0.33}, "P3": {"Vzz_1e21_V_per_m2": -2.25, "asymmetry": 0.86}, "P4": {"Vzz_1e21_V_per_m2": -2.56, "asymmetry": 0.57}}}, "structure": {"cell": {"a": 10.021, "b": 4.187, "c": 13.033, "beta": 95.29}, "sites": [["Ba", "2e", 0.0531, 0.25, 0.3441], ["Ba", "2e", 0.6603, 0.25, 0.9105], ["In", "2e", 0.0531, 0.25, 0.9044], ["In", "2e", 0.2729, 0.25, 0.7832], ["In", "2e", 0.4544, 0.25, 0.3367], ["In", "2e", 0.6876, 0.25, 0.4668], ["P", "2e", 0.1074, 0.25, 0.1057], ["P", "2e", 0.1755, 0.25, 0.5892], ["P", "2e", 0.5768, 0.25, 0.1627], ["P", "2e", 0.7033, 0.25, 0.6666]], "relaxed_in": "r²SCAN+rVV10", "starting_structure": "a measured one from the Crystallography Open Database"}, "ground_state": {"method": "r²SCAN+rVV10", "program": "dft", "energy_above_hull_meV_per_atom": 0, "magnetic_order": "none"}, "notes_on_the_results": {"notes": ["By Löwdin's projections, In1's p orbital along the axis of Vzz holds 0.73 electrons, and the two across it 0.54 each on average; In3's p orbital along the axis of Vzz holds 0.72 electrons, and the two across it 0.52 each on average; In4's p orbital along the axis of Vzz holds 0.72 electrons, and the two across it 0.53 each on average. These counts move charge from anions to cations, so they compare only between sites with like neighbours, and to about 0.03 electron. So small an imbalance says little about the gradient.", "Where the asymmetry is near 1, Vzz's sign and axis say little.", "The remaining notes are on the crystal's structure and ground state.", "Learned potentials relaxed some other structures of this formula and put them higher, and DFT didn't calculate them, so one may still be lower.", "At its size, the gap in r²SCAN+rVV10 is typically 20 to 40% too narrow, by our tests, and can be under half the real one."]}, "run_times": {"this_property": ["r²SCAN+rVV10 single point with electric field gradients (20 atoms, 72 k-points): 15 s on 16 vCPUs (Intel Xeon).", "r²SCAN+rVV10 single point (20 atoms, 72 k-points): 20 s on 16 vCPUs (Intel Xeon).", "Together these used 9.3 vCPU-minutes."]}}